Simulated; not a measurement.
{"formula": "Ag2F5", "space_group": "P-1", "property": "surface energy and band edges", "of": {"face": "(1 -1 0)", "terminations": ["F (out of Ag2F2), with Ag at 0.85 Å beneath it as cut", "F, with F at 0.35 Å, Ag2F (out of Ag2F2) at 0.64 Å and F at 0.96 Å beneath it as cut"]}, "method": {"name": "r²SCAN on a slab", "program": "dft"}, "notes": ["The cut isn't flat, but goes round some atoms.", "The cut breaks 5.8 Ag–F (2.03 to 2.32 Å) bonds per nm², besides 5.8 Ag–F (2.58 to 2.76 Å) contacts, for the two new faces together.", "The slab's two sides differ, so its energy and stress are their means, and any pair of numbers is in the order of the terminations.", "The slab is bare and stoichiometric. A learned potential (PET-OMat) chose its cut and starting positions, from which r²SCAN relaxed it, with its middle held.", "The remaining notes are on the crystal's structure and ground state.", "r²SCAN can choose the wrong magnetic order, or give one to a crystal that really has none."], "caution": "Some of these results are doubtful; see the notes after them.", "values": {"mean_surface_energy_J_per_m2": null, "ionisation_energy_eV": null, "electron_affinity_eV": null}, "structure": {"cell": {"a": 4.923, "b": 7.373, "c": 11.178, "alpha": 88.72, "beta": 90.75, "gamma": 105.72}, "sites": [["Ag", "1a", 0, 0, 0], ["Ag", "1b", 0, 0, 0.5], ["Ag", "1c", 0, 0.5, 0], ["Ag", "1g", 0, 0.5, 0.5], ["Ag", "2i", 0.455, 0.2876, 0.2672], ["Ag", "2i", 0.4561, 0.7786, 0.2517], ["F", "2i", 0.0151, 0.6594, 0.6355], ["F", "2i", 0.069, 0.7766, 0.9234], ["F", "2i", 0.1164, 0.6256, 0.1599], ["F", "2i", 0.1639, 0.7304, 0.4079], ["F", "2i", 0.2103, 0.0551, 0.6595], ["F", "2i", 0.3092, 0.1677, 0.9133], ["F", "2i", 0.3439, 0.0497, 0.1845], ["F", "2i", 0.3878, 0.1457, 0.4191], ["F", "2i", 0.4414, 0.4749, 0.6483], ["F", "2i", 0.47, 0.5724, 0.8803]], "relaxed_in": "r²SCAN", "starting_structure": "a measured one from the Crystallography Open Database", "slab": {"atoms": 84, "thickness_A": 13.7, "surface_cell": {"a": 7.68, "b": 11.18, "gamma": 89.2}}}, "ground_state": {"method": "r²SCAN", "program": "dft", "energy_above_hull_meV_per_atom": 0, "magnetic_order": "ferrimagnetic"}, "notes_on_the_results": {"notes": ["More than 3.5 Å below the face, neighbouring atoms move 0.6 Å against each other as the slab relaxes, so it may no longer be a piece of this crystal. So its figures are unreliable, and none is given as a value.", "The remaining notes are on the crystal's structure and ground state.", "Its opposed Ag moments are equal, as in an antiferromagnet, and it counts as ferrimagnetic only because no symmetry relates their sites.", "Against the structure on which the magnetic orders were first compared, the lowest one's relaxation strains the crystal by up to 1.1% and shifts atoms by up to 0.15 Å.", "Without a U, the gap in r²SCAN of a compound with moments on an open d shell can be several times too narrow."], "on_the_method": {"known_error": "None applies, since it gives no value."}}, "run_times": {"this_property": ["The learned potential PET-OMat, first guess at the structure, which DFT may not use (28 atoms): 16 s on 4 vCPUs (AMD EPYC).", "The learned potential PET-OMat, screening and relaxations of candidate slabs, 4 runs: from 2.5 min (at most 96 atoms, 1 face) to 8.0 min (at most 96 atoms, 14 faces) on 16 vCPUs, summing to 20 min.", "r²SCAN relaxation in a fixed cell, 10 runs (spin-polarised, cell with vacuum): from 58 s (28 atoms, 15 k-points, 8 steps) to 8.8 min (56 atoms, 40 k-points, 11 steps) on 16 vCPUs (AMD EPYC), summing to 39 min.", "r²SCAN relaxation in a fixed cell (140 atoms, 20 k-points, spin-polarised, cell with vacuum, 8 steps): 10 min on 32 vCPUs (AMD EPYC).", "r²SCAN single point, 20 runs (spin-polarised): from 28 s (28 atoms, 96 k-points) to 8.3 min (56 atoms, 88 k-points, cell with vacuum) on 16 vCPUs, summing to 78 min.", "r²SCAN single point, 3 runs (140 atoms, 40 k-points, spin-polarised, cell with vacuum): 12 to 25 min each on 32 vCPUs (Intel Xeon), summing to 52 min.", "r²SCAN single point with band energies, 3 runs (spin-polarised): from 12 s (28 atoms, 24 k-points, bands at 1 k-point) to 7.5 min (140 atoms, 8 k-points, bands at 17 k-points, cell with vacuum) on 16 vCPUs (AMD EPYC), summing to 8.1 min.", "HSE06 single point with band energies (28 atoms, 24 k-points, bands at 4 k-points, spin-polarised): 2.1 min on 16 vCPUs (AMD EPYC).", "HSE06 single point, 3 runs (spin-polarised, cell with vacuum): from 3.3 min (28 atoms, 15 k-points) to 19 min (84 atoms, 6 k-points) on 16 vCPUs (AMD EPYC), summing to 40 min.", "Together these used 83 vCPU-hours.", "These runs were for 5 cuts of its faces together."]}}